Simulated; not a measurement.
{"material": "amorphous SiO₂/largely crystalline HfO₂ with an oxide layer of 75% Ho and 25% Gd", "family": "dipole layers between amorphous silica and largely crystalline hafnia", "design": {"dopant": "Ho", "codopant": "Gd", "share": 25}, "added_cations_1e14_per_cm2": {"Gd": 1.81, "Ho": 5.44}, "method": "Learned potentials made this structure. NEP89 quenched the two films, and PET-MAD relaxed them, and then, with every mass set to 25 u, melted the middle of the stack at 5000 K, held it at 3200 K for 4.5 ps, cooled it to 1400 K in 9 ps and then to 100 K, and relaxed it. r²SCAN in VASP at 420 eV (PAW, Γ point, dipole correction) then relaxed it for up to 12 steps, towards 0.12 eV/Å. Atoms tagged 0 stayed where the potentials put them, and those tagged 2 moved as one body. A threshold shift is the vacuum step of a blank, which is the same stack with a layer of HfO₂, less this stack's. The learned potential is poor for open 4f shells, so it melted Y in place of Gd, and only the DFT relaxation tells the two apart. There Gd is trivalent, with its 4f electrons held in the core, so their levels are left out of the gap. The learned potential is poor for open 4f shells, so it melted Y in place of Ho, and only the DFT relaxation tells the two apart. There Ho is trivalent, with its 4f electrons held in the core, so their levels are left out of the gap. Our DFT code has no PAW file of Eu, Gd or Yb with 4f in the core, so VASP calculated these cells. The undoped ones are our DFT code's.", "check_against_measurements": "This method missed its check: for six elements, differences between mean shifts were 0.32 V off, where 0.25 was allowed and predicting no change gives 0.44. That supports a large change's direction, and not its size. The other quantities are unchecked. Measured with Gd alone, in other stacks: about −0.35 V from a cap of unknown dose, though +0.11 V without the gate's silicon overlayer (Caraveo-Frescas et al., Applied Physics Letters, 2012). No measured shift was compared for Ho.", "limits": "There is no silicon channel, gate metal or fixed charge, and the layer was put at the interface by hand. The potentials have no explicit long-range electrostatics. PET-MAD's energies favour large dipoles more than r²SCAN's do, so it probably exaggerates differences between layers. The slab's free faces can set its gap. The melt's height is fixed by an assumed volume for each oxide, which the added thickness mostly repeats.", "note": "This is one small glass. Its step scatters from glass to glass by 0.6 to 1.2 V, depending on the layer, so only the mean of many is a prediction. A state's shares are of its weight inside VASP's PAW spheres, and another division would give other shares.", "caution": "Some of these results are doubtful; see the notes after them.", "zero_of_the_shifts": "The blank only adds HfO₂ to HfO₂, which should shift nothing, yet its vacuum step lies 0.26 ± 0.05 V from that of the stack with no layer, for an unknown cause. So the zero of these shifts is unsure by about that much, and those from the blank were mostly more negative than the measured ones. This layer's mean shift is negative from the blank and positive from the stack with no layer, so the calculation doesn't show which way it moves a threshold.", "threshold_shift_of_all_cells_V": {"mean": -0.245, "standard_error": 0.076, "cells": 127, "mean_from_the_stack_with_no_layer": 0.015}, "r2SCAN": {"vacuum_step_hafnia_less_silica_eV": -2.05, "slab_gap_eV": 3.549, "highest_filled_state_shares": {"O": 0.91, "Si": 0.0, "Hf": 0.0, "Ho": 0.08, "Gd": 0.01}, "lowest_empty_state_shares": {"O": 0.15, "Si": 0.0, "Hf": 0.85, "Ho": 0.0, "Gd": 0.0}, "threshold_shift_V": 0.423, "largest_force_left_eV_per_angstrom": 0.137, "dopants": {"Gd": {"effective_coordination_number": 3.91, "oxygen_bond_angstrom": 2.176, "share_of_its_oxygens_on_Si": 1.0, "share_of_its_oxygens_on_Hf": 0.0}, "Ho": {"effective_coordination_number": 5.3, "oxygen_bond_angstrom": 2.255, "share_of_its_oxygens_on_Si": 0.48, "share_of_its_oxygens_on_Hf": 0.59}}, "Si_O_Si_bridges": 39, "oxygens_on_one_Si": 18, "O_O_bonds": 0}, "structure_from_the_learned_potentials": {"cell_angstrom": [10.5, 10.5, 29.0], "elements": "O O O Si O Si Si Si O O O O O O Si O Si Si O O O O O O Si O Si O O Si Si Si O Si O O O Si Si O O O O O O O O Si O O O Si O Si O O O O O O Si O Si O Si O Si O Si O Si O O O O O O O Hf O O O O O O Hf Hf Hf O Hf O Hf O O Hf O O O O O O O O O O Hf O O Hf O O O O Hf O Hf Hf O O O O Hf O Hf O O Hf O O O Hf Hf O O Hf Hf Hf Hf O Hf Hf O O Hf O Ho O O O Ho Ho O Ho O O O Ho O Gd O Ho O Gd O", "tags": "10100011111111100111100011000101010111110011101110101110000000100111000011211211212212221111122212121121122211221111222221211221111121222221222111111111111111111111", "positions_angstrom": [[3.634, 6.249, 10.394], [4.009, 0.845, 5.707], [3.836, 9.97, 14.175], [4.506, 9.771, 5.822], [3.148, 3.468, 6.174], [2.521, 4.906, 6.771], [5.962, 2.974, 12.977], [9.335, 2.964, 9.156], [5.628, 4.549, 12.824], [0.843, 6.335, 13.674], [7.603, 2.706, 13.022], [9.466, 8.847, 12.697], [0.652, 9.364, 18.224], [6.915, 9.089, 12.02], [7.61, 2.953, 16.817], [4.399, 2.02, 8.067], [7.486, 9.611, 6.013], [3.737, 4.741, 9.6], [7.404, 4.353, 16.128], [3.351, 0.352, 11.645], [8.405, 0.56, 11.386], [7.993, 0.663, 5.872], [10.472, 0.589, 6.257], [8.596, 8.468, 5.599], [7.712, 1.975, 11.543], [6.008, 6.701, 11.44], [9.773, 7.464, 6.155], [3.448, 8.718, 5.111], [9.188, 4.302, 8.284], [2.727, 10.39, 13.027], [3.411, 1.947, 6.77], [5.576, 6.162, 12.941], [0.634, 7.739, 5.266], [1.366, 3.352, 10.895], [2.069, 1.305, 7.428], [0.902, 2.123, 11.825], [2.563, 4.504, 14.47], [8.43, 9.377, 11.569], [1.244, 4.763, 13.583], [8.385, 2.964, 10.452], [2.666, 6.396, 6.063], [0.243, 10.16, 8.652], [8.94, 8.834, 10.073], [2.932, 3.488, 10.296], [0.327, 3.458, 13.97], [9.349, 5.873, 6.082], [5.694, 9.924, 9.655], [8.714, 0.568, 14.989], [0.9, 7.878, 10.068], [8.902, 1.745, 8.15], [5.371, 4.827, 9.65], [9.834, 4.478, 6.796], [1.36, 4.694, 11.871], [0.537, 1.934, 13.408], [0.405, 3.153, 9.629], [1.863, 9.152, 6.951], [10.144, 7.732, 7.732], [6.03, 9.548, 5.241], [9.42, 3.087, 5.991], [0.948, 4.583, 6.945], [9.185, 1.55, 6.55], [3.348, 5.159, 8.128], [5.327, 6.451, 10.022], [7.209, 9.273, 7.576], [2.166, 7.961, 5.837], [7.53, 10.104, 14.583], [10.295, 8.625, 9.155], [6.576, 6.784, 14.07], [1.078, 0.036, 7.312], [4.611, 9.432, 7.42], [5.838, 8.989, 8.374], [5.655, 7.423, 8.763], [8.743, 5.876, 18.207], [3.307, 0.772, 19.872], [1.86, 4.35, 23.837], [1.99, 8.176, 15.747], [6.069, 9.614, 18.345], [4.299, 0.841, 23.887], [10.058, 7.639, 18.084], [4.428, 4.497, 16.387], [1.895, 2.604, 21.88], [8.526, 0.757, 19.399], [1.859, 0.85, 23.833], [7.112, 7.845, 23.838], [9.267, 7.534, 16.24], [5.736, 4.344, 22.364], [0.488, 4.347, 22.361], [8.405, 6.094, 23.461], [0.789, 4.411, 20.307], [7.509, 2.53, 19.769], [8.597, 4.252, 20.131], [2.173, 6.198, 19.776], [6.118, 6.15, 18.205], [4.302, 4.343, 23.888], [5.736, 0.843, 22.365], [9.549, 0.846, 23.889], [1.747, 9.091, 12.93], [1.897, 9.595, 21.879], [5.034, 7.774, 16.338], [9.552, 4.345, 23.887], [0.827, 0.868, 20.135], [0.815, 6.023, 18.187], [9.868, 2.598, 22.071], [3.266, 4.425, 19.907], [9.708, 1.134, 13.784], [8.403, 9.593, 23.463], [9.873, 9.598, 22.074], [4.62, 2.593, 22.074], [7.384, 9.655, 19.816], [0.749, 7.772, 20.225], [7.146, 6.096, 21.878], [9.871, 6.096, 22.068], [1.872, 0.903, 16.543], [4.667, 4.488, 18.388], [6.078, 7.774, 20.22], [10.102, 4.389, 18.718], [8.402, 2.595, 23.464], [4.621, 9.592, 22.071], [7.148, 9.59, 21.88], [7.111, 4.347, 23.834], [1.861, 7.844, 23.831], [4.77, 0.807, 18.435], [1.897, 6.092, 21.875], [3.008, 9.896, 16.141], [0.941, 2.899, 18.234], [4.622, 6.093, 22.071], [0.485, 0.849, 22.364], [6.058, 0.987, 20.199], [3.485, 9.52, 18.101], [6.06, 4.324, 20.078], [2.013, 9.569, 19.758], [2.234, 2.57, 19.756], [9.553, 7.843, 23.884], [6.402, 2.57, 17.937], [0.488, 7.844, 22.359], [5.74, 7.842, 22.364], [3.152, 6.092, 23.46], [3.151, 2.595, 23.462], [4.301, 7.842, 23.888], [7.407, 6.036, 19.769], [3.153, 9.592, 23.462], [7.145, 2.594, 21.881], [7.108, 0.844, 23.834], [4.807, 7.877, 18.465], [3.757, 2.634, 18.229], [10.448, 0.925, 17.778], [8.53, 8.081, 19.356], [9.781, 10.306, 15.941], [8.05, 1.796, 15.82], [0.012, 8.415, 14.515], [3.563, 2.626, 15.629], [4.572, 0.76, 16.452], [5.921, 9.044, 13.837], [4.994, 2.32, 14.023], [1.906, 1.134, 13.862], [3.518, 6.233, 18.112], [7.234, 6.457, 16.21], [8.846, 2.912, 17.934], [1.94, 7.246, 11.757], [4.114, 6.802, 13.33], [3.392, 6.39, 15.564], [6.007, 2.144, 11.431], [4.553, 1.113, 10.001], [3.318, 7.905, 19.982]]}, "structure_after_r2SCAN": {"cell_angstrom": [10.5, 10.5, 29.0], "elements": "O O O Si O Si Si Si O O O O O O Si O Si Si O O O O O O Si O Si O O Si Si Si O Si O O O Si Si O O O O O O O O Si O O O Si O Si O O O O O O Si O Si O Si O Si O Si O Si O O O O O O O Hf O O O O O O Hf Hf Hf O Hf O Hf O O Hf O O O O O O O O O O Hf O O Hf O O O O Hf O Hf Hf O O O O Hf O Hf O O Hf O O O Hf Hf O O Hf Hf Hf Hf O Hf Hf O O Hf O Ho O O O Ho Ho O Ho O O O Ho O Gd O Ho O Gd O", "tags": "10100011111111100111100011000101010111110011101110101110000000100111000011211211212212221111122212121121122211221111222221211221111121222221222111111111111111111111", "positions_angstrom": [[3.893, 6.118, 10.429], [4.009, 0.845, 5.707], [4.302, 9.934, 13.971], [4.506, 9.771, 5.822], [3.148, 3.468, 6.174], [2.521, 4.906, 6.771], [6.292, 2.967, 12.868], [9.484, 2.959, 9.127], [6.197, 4.564, 12.771], [1.082, 6.26, 13.558], [7.877, 2.508, 13.061], [9.902, 8.797, 12.522], [1.673, 9.519, 17.89], [7.23, 9.021, 12.103], [8.466, 3.057, 16.5], [4.399, 2.02, 8.067], [7.486, 9.611, 6.013], [3.936, 4.67, 9.508], [8.336, 4.431, 15.746], [3.545, 0.345, 11.475], [8.676, 0.463, 11.315], [7.993, 0.663, 5.872], [10.472, 0.589, 6.257], [8.596, 8.468, 5.599], [8.032, 1.884, 11.543], [6.438, 6.598, 11.26], [9.773, 7.464, 6.155], [3.448, 8.718, 5.111], [9.188, 4.302, 8.284], [3.122, 10.245, 12.86], [3.411, 1.947, 6.77], [6.257, 6.175, 12.846], [0.634, 7.739, 5.266], [1.585, 3.285, 10.782], [2.069, 1.305, 7.428], [1.176, 2.037, 11.697], [2.965, 4.627, 14.413], [8.703, 9.294, 11.546], [1.611, 4.72, 13.532], [8.737, 2.936, 10.543], [2.666, 6.396, 6.063], [0.243, 10.16, 8.652], [9.03, 8.704, 10.039], [3.153, 3.417, 10.215], [0.85, 3.303, 13.942], [9.349, 5.873, 6.082], [5.796, 9.876, 9.682], [9.243, 0.445, 14.962], [1.046, 7.857, 9.883], [8.902, 1.745, 8.15], [5.566, 4.77, 9.466], [9.834, 4.478, 6.796], [1.62, 4.602, 11.806], [0.907, 1.793, 13.281], [0.588, 3.179, 9.521], [1.863, 9.152, 6.951], [10.144, 7.732, 7.732], [6.03, 9.548, 5.241], [9.42, 3.087, 5.991], [0.948, 4.583, 6.945], [9.185, 1.55, 6.55], [3.348, 5.159, 8.128], [5.553, 6.368, 9.968], [7.209, 9.273, 7.576], [2.166, 7.961, 5.837], [8.174, 9.806, 14.705], [10.353, 8.611, 9.103], [7.4, 6.747, 13.851], [1.078, 0.036, 7.312], [4.611, 9.432, 7.42], [5.838, 8.989, 8.374], [5.655, 7.423, 8.763], [9.744, 6.014, 17.901], [4.291, 0.896, 19.513], [2.922, 4.482, 23.449], [2.596, 8.215, 15.633], [7.001, 9.737, 17.972], [5.361, 0.973, 23.499], [11.083, 7.783, 17.677], [5.188, 4.58, 16.076], [2.957, 2.735, 21.493], [9.488, 0.906, 19.06], [2.921, 0.982, 23.446], [8.173, 7.976, 23.45], [10.116, 7.592, 15.955], [6.798, 4.476, 21.976], [1.55, 4.479, 21.974], [9.466, 6.225, 23.074], [1.794, 4.549, 19.926], [8.471, 2.662, 19.417], [9.596, 4.345, 19.757], [3.16, 6.303, 19.405], [7.08, 6.276, 17.806], [5.363, 4.475, 23.5], [6.798, 0.974, 21.977], [10.611, 0.978, 23.502], [2.281, 8.854, 12.744], [2.959, 9.727, 21.492], [5.727, 7.952, 16.032], [10.614, 4.477, 23.499], [1.823, 1.003, 19.783], [1.798, 6.129, 17.818], [10.93, 2.73, 21.684], [4.268, 4.528, 19.533], [10.047, 1.034, 13.638], [9.465, 9.725, 23.075], [10.935, 9.73, 21.686], [5.682, 2.725, 21.686], [8.352, 9.78, 19.416], [1.77, 7.889, 19.846], [8.208, 6.227, 21.49], [10.933, 6.227, 21.68], [2.65, 1.072, 16.292], [5.636, 4.578, 18.016], [7.115, 7.898, 19.835], [11.071, 4.51, 18.353], [9.464, 2.727, 23.077], [5.683, 9.724, 21.684], [8.209, 9.721, 21.493], [8.173, 4.479, 23.446], [2.923, 7.976, 23.443], [5.697, 0.894, 18.04], [2.959, 6.224, 21.487], [3.641, 9.952, 15.946], [1.896, 3.028, 17.882], [5.683, 6.225, 21.684], [1.547, 0.98, 21.976], [7.046, 1.108, 19.828], [4.411, 9.62, 17.806], [7.063, 4.497, 19.74], [3.018, 9.683, 19.411], [3.213, 2.691, 19.382], [10.615, 7.975, 23.496], [7.272, 2.833, 17.67], [1.55, 7.976, 21.971], [6.801, 7.974, 21.977], [4.214, 6.224, 23.072], [4.213, 2.726, 23.075], [5.363, 7.974, 23.5], [8.378, 6.153, 19.386], [4.214, 9.723, 23.074], [8.207, 2.725, 21.494], [8.17, 0.976, 23.446], [5.752, 7.998, 18.114], [4.685, 2.731, 17.88], [11.322, 1.048, 17.569], [9.561, 8.296, 18.921], [10.472, 10.382, 15.868], [8.532, 1.708, 15.679], [0.6, 8.487, 14.25], [4.089, 2.74, 15.543], [5.284, 0.812, 16.114], [6.375, 8.961, 13.977], [5.137, 2.374, 13.744], [2.15, 0.821, 13.704], [4.49, 6.346, 17.802], [8.203, 6.515, 15.843], [9.78, 3.028, 17.522], [2.044, 7.095, 11.498], [4.902, 6.877, 13.423], [4.048, 6.439, 15.411], [6.361, 2.177, 11.33], [4.807, 1.183, 9.982], [4.325, 8.01, 19.647]]}, "notes_on_the_results": {"known_limit": "Where our DFT code holds a lanthanide's 4f shell in the core, it uses pslibrary's PAW files with an added f projector. That projector was set by agreement with VASP, so a repeat in VASP isn't wholly independent. "}, "run_times": ["melt and quench of 2 cells with the learned potential PET-MAD, 64 runs (164 atoms): 2,476 to 5,236 s each on 4 vCPUs (AMD EPYC, Intel Xeon).", "r²SCAN relaxation in VASP, 128 runs (164 atoms): 1,748 to 6,874 s each on 16 vCPUs (AMD EPYC, Intel Xeon).", "HSE06 single point in VASP, 4 runs (164 atoms): 1,313 to 2,103 s each on 16 vCPUs (AMD EPYC, Intel Xeon)."]}